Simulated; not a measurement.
{"formula": "KPuS2", "space_group": "R-3m", "property": "electric field gradients and quadrupole couplings", "method": {"name": "r²SCAN+rVV10", "program": "dft", "known_error": "In our tests on 74 crystals, none a known magnet or with a U, 83 quadrupole couplings lay typically 10% from the measured ones, but small ones can be far off, and in four salts with nearly degenerate d orbitals Fe's Mössbauer splittings were mostly 1.6 to 3 times too large."}, "notes": ["The gradients are for atoms at rest. Vzz is the tensor's principal value of largest size. A coupling is the size of eQVzz/h, for the isotope's tabulated quadrupole moment Q (Stone, IAEA, INDC(NDS)-0833, 2021).", "Spin–orbit coupling is left out, which can move the gradients at and beside Pu. In our tests it moved some heavy elements' by next to nothing, and Bi's in Bi₂Se₃ by over half.", "The gradients are those of the magnetic state, whose order, uneven filling of the orbitals or slight distortion can give a site a gradient or an asymmetry that the structure's symmetry forbids. Where it makes a site's atoms differ, the largest is given. An NQR line leaves out the hyperfine field of that order, which would split it.", "The remaining notes are on the crystal's structure and ground state.", "A partly filled 5f shell has several states in r²SCAN, and a calculation can end in one that is up to 0.1 eV per atom above the lowest, with another gap and another ranking of the magnetic orders.", "r²SCAN puts the filled 5f levels of plutonium too high and the empty ones too low, so the real gap may be much wider than r²SCAN's.", "r²SCAN+rVV10 can choose the wrong magnetic order, or give one to a crystal that really has none."], "caution": "The crystal's structure or ground state is in some doubt; see the notes after the results.", "values": {"sites": {"K": {"Vzz_1e21_V_per_m2": -1.48, "asymmetry": 0.02, "Vzz_axis": "along c", "isotope": "39K", "quadrupole_coupling_size_MHz": 2.16, "highest_NQR_line_MHz": 1.08}, "Pu": {"Vzz_1e21_V_per_m2": null}, "S": {"Vzz_1e21_V_per_m2": -0.72, "asymmetry": 0.44, "isotope": "33S", "quadrupole_coupling_size_MHz": 1.21, "highest_NQR_line_MHz": 0.623}}}, "structure": {"cell": {"a": 4.143, "c": 21.653}, "sites": [["K", "3a", 0, 0, 0], ["Pu", "3b", 0, 0, 0.5], ["S", "6c", 0, 0, 0.2354]], "relaxed_in": "r²SCAN+rVV10", "starting_structure": "a calculated one from the Alexandria database"}, "ground_state": {"method": "r²SCAN+rVV10", "program": "dft", "energy_above_hull_meV_per_atom": 0, "magnetic_order": "ferromagnetic", "kind_of_order_is_decided_in_this_method": false}, "notes_on_the_results": {"notes": ["In 10²¹ V/m², Vzz comes out as +17.0 (asymmetry 0.09) at Pu. That isn't given as a value, since the f shell may be partly filled, and this calculation can't be relied on for which of its orbitals are filled.", "The remaining notes are on the crystal's structure and ground state.", "The ground state's moments on plutonium are the spins alone, without the orbital moments that spin–orbit coupling brings. The real moments on plutonium, and their order, may be quite different, or they may vanish.", "The magnetic order is undecided, since an order that lay near or below parallel spins in rougher runs has no final run on this structure.", "The gap depends on the magnetic order: on the k-points of the final runs in r²SCAN+rVV10, an order with opposed spins at +7.2 meV per Pu has a gap about 0.6 eV wider than the given order's.", "A distortion to a lower symmetry strains the crystal by up to 0.7%, which is averaged out in the structure that is given."]}, "run_times": {"this_property": ["r²SCAN+rVV10 single point with electric field gradients (16 atoms, 128 k-points, spin-polarised): 2.9 min on 16 vCPUs (Intel Xeon)."]}}